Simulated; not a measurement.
{"formula": "MoSe2", "space_group": "P6_3/mmc", "property": "relaxed structure and ground state", "method": {"name": "B3LYP", "program": "dft", "in_general": "The crystal is relaxed with density functional theory in a plane-wave PAW code, using B3LYP, a hybrid functional that was fitted to molecules, with a fifth of exact exchange, with spin. DFT starts from a learned potential's guess (PET-MAD or PET-OMat) where that lies near the starting structure, and from the starting structure too where the guess goes far. A few collinear magnetic orders are tried wherever a moment survives, and the relaxation keeps the starting symmetry unless such an order lowers it. All this is at 0 K, for perfectly ordered crystals, without zero-point energy, spin–orbit coupling, a Hubbard U or long-range dispersion forces. Here r²SCAN relaxes each crystal first and searches its magnetic orders. B3LYP then relaxes it again on a coarser k-mesh, and its energy is corrected to the usual mesh by the change that r²SCAN shows between the two. In HSE06, where we tested it, that leaves an error of about 2 meV per atom in an insulator, and up to 20 in a metal. Where both functionals give a crystal no moments and a gap of over 0.15 eV, and r²SCAN shows that the coarser mesh displaces its structure, that is corrected in the same way."}, "caution": "Some of these results are doubtful; see the notes after them.", "values": {"volume_Å3_per_atom": 32.18, "density_g_per_cm3": 4.37, "formation_energy_eV_per_atom": -0.693, "band_gap_eV": 2.15, "least_direct_gap_eV": 2.15, "magnetic_order": "none"}, "structure": {"cell": {"a": 3.36, "c": 19.748}, "sites": [["Mo", "2c", "1/3", "2/3", 0.25], ["Se", "4f", "1/3", "2/3", 0.6663]], "relaxed_in": "B3LYP", "starting_structure": "a calculated one from the Materials Project", "before_relaxation": {"space_group": "P6_3/mmc", "cell": {"a": 3.322, "c": 13.543}, "sites": [["Mo", "2c", "1/3", "2/3", 0.25], ["Se", "4f", "1/3", "2/3", 0.6278]]}}, "notes_on_the_results": {"notes": ["Relaxed MoSe₂: space group P6_3/mmc, 6 atoms in the primitive cell, 32.18 Å³ per atom, 4.37 g/cm³", "Neighbours: Mo has 6 Se at 2.55 Å and 6 Mo at 3.36 Å [MoSe₆ trigonal prism]. Se has 3 Mo at 2.55 Å.", "The strongest bonds, judged by their lengths, form layers, and the shortest contact between those is Se–Se at 6.85 Å.", "Formation energy: −0.693 eV per atom, from bcc Mo (space group Im-3m) and trigonal Se (space group P3_121).", "Magnetism: no moments.", "r²SCAN had relaxed the crystal to 21.71 Å³ per atom.", "Band gap (B3LYP): 2.15 eV, direct, at K. On this structure r²SCAN's gap is 1.42 eV, and direct."], "on_the_method": {"caveats": ["Its layers, chains or molecules are all but unbound in this functional, so its volume probably depends on where the relaxation stopped."]}}, "run_times": {"this_calculation": ["r²SCAN single point, 3 runs (6 atoms): from 2 s (36 k-points) to 9 s (98 k-points, spin-polarised) on 4 vCPUs (Intel Xeon), summing to 19 s.", "r²SCAN relaxation, 2 runs (6 atoms): 22 s (363 k-points, 4 steps) and 27 s (98 k-points, 8 steps) on 4 vCPUs (Intel Xeon).", "B3LYP relaxation, 2 runs (6 atoms): 18 s (36 k-points, 2 steps) and 15 min (72 k-points, 26 steps) on 16 vCPUs (Intel Xeon).", "r²SCAN single point with band energies, 2 runs (6 atoms, 98 k-points): 5 s (bands at 9 k-points) and 10 s (bands at 53 k-points) on 4 vCPUs (Intel Xeon).", "B3LYP single point with band energies (6 atoms, 128 k-points, bands at 2 k-points): 88 s on 16 vCPUs (Intel Xeon).", "Together these used 4.6 vCPU-hours."]}}